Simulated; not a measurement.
{"series": "On surfaces of ZnF₂, HCl hands one Cl to a metal atom, and leaves with one of the surface's halogen atoms", "what_changes": "the face or the site", "about": "These values are gathered from the members' own records, and the series may have further members that aren't given here. A pair of members is compared in the methods that have both. The methods disagree on it if two put it in opposite orders, each by more than any stated margin, and it's otherwise too close to tell if one is within that margin. Signs are counted likewise. A percentage is null where the mean size is within the margin. Agreement between methods doesn't show that they're right.", "quantities": [{"quantity": "the reaction energy, in eV", "methods_and_checks": ["A model of a step in thermal atomic layer etching. Materials and reagents are varied systematically, so this pair needn't be a known or workable etch. A star marks what is bound to the surface. Each gas is the one written molecule, though some would condense or form dimers, as those of Al and Ga do strongly. Plane-wave PAW DFT on slabs in the DFT code, with no zero-point terms. A learned potential proposed the structures, r²SCAN+rVV10 converged them, and any other method is a single point on those. This sort missed our check against the temperatures at which chlorosilanes begin to exchange Cl for F on fluoride powders, which tests only an order. Over 14 cases, the path's highest point over the free reagent in r²SCAN+rVV10 put 16 of 22 like pairs (73%) in the measured order, where the mark was 75% and chance gives 50%. No other reagent or sort of surface was tested. Si(CH₃)₄, which doesn't react, lay above SiCl₄ on 5 of the 5 fluorides that have both values, where the mark was 5 of 6. No single step's measured barrier was found. RPBE has no dispersion term, so can put a state that dispersion binds, as it does a large adsorbed molecule, far too high. The methods' agreement is therefore also counted without it. A search with twice the effort and another seed led DFT to a highest saddle or a product over 0.1 eV lower in 8 of 28 repeated cases (by up to 1.19 eV), and to another sort of outcome in 3. On bare oxides alone, it found a lower one in 4 of 7. "], "members": [{"member": "ZnF₂(110)", "note": "F* + HCl → Cl* + HF. The surface after is in the lowest form that was found with the ligand on that atom, and not the path's own.", "r²SCAN+rVV10": -0.25, "rev-vdW-DF2": -0.29, "RPBE": -0.08, "HSE06-D3(BJ)": -0.3, "ωB97M-V": -0.29}, {"member": "ZnF₂(110) with one added ZnF₂ unit", "note": "F* + HCl → Cl* + HF. The surface after is in the lowest form that was found with the ligand on that atom, and not the path's own. r²SCAN+rVV10 chose that product, and in RPBE the path's own is lower. Its own record lists a doubt.", "r²SCAN+rVV10": -0.41, "rev-vdW-DF2": -0.43, "RPBE": -0.33, "HSE06-D3(BJ)": -0.53, "ωB97M-V": -0.42}], "agreement": {"margin": 0.03, "all methods but RPBE": {"on_each_member's_sign": {"agree": 2, "disagree": 0}, "on_each_pair's_order": {"agree": 1, "disagree": 0}}, "all methods": {"on_each_member's_sign": {"agree": 2, "disagree": 0}, "on_each_pair's_order": {"agree": 1, "disagree": 0}}, "rev-vdW-DF2 against r²SCAN+rVV10": {"on_each_member's_sign": {"agree": 2, "disagree": 0}, "on_each_pair's_order": {"agree": 1, "disagree": 0}, "mean_difference": -0.03, "mean_absolute_difference_as_percent_of_the_mean_size": 9.1, "mean_absolute_difference_in_changes_between_members_as_percent_of_their_mean_size": 12.5}, "HSE06-D3(BJ) against r²SCAN+rVV10": {"on_each_member's_sign": {"agree": 2, "disagree": 0}, "on_each_pair's_order": {"agree": 1, "disagree": 0}, "mean_difference": -0.085, "mean_absolute_difference_as_percent_of_the_mean_size": 25.8, "mean_absolute_difference_in_changes_between_members_as_percent_of_their_mean_size": 43.8}, "ωB97M-V against r²SCAN+rVV10": {"on_each_member's_sign": {"agree": 2, "disagree": 0}, "on_each_pair's_order": {"agree": 1, "disagree": 0}, "mean_difference": -0.025, "mean_absolute_difference_as_percent_of_the_mean_size": 7.6, "mean_absolute_difference_in_changes_between_members_as_percent_of_their_mean_size": 18.7}, "RPBE against r²SCAN+rVV10": {"on_each_member's_sign": {"agree": 2, "disagree": 0}, "on_each_pair's_order": {"agree": 1, "disagree": 0}, "mean_difference": 0.125, "mean_absolute_difference_as_percent_of_the_mean_size": 37.9, "mean_absolute_difference_in_changes_between_members_as_percent_of_their_mean_size": 56.3}}}]}